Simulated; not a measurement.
{"conductor": "TaN (WC type)", "boundary": "(40-45) twin boundary", "disorientation_deg": 96, "series": ["The resistance of grain boundaries in TaN (WC type): twins by 180° on planes through [1-210]", "The resistance of the (40-45) twin boundary in WC type conductors"], "method": "Landauer transmission at zero bias between two semi-infinite perfect crystals, from plane-wave PAW DFT in our DFT code, in r²SCAN, PBEsol and LAK (the meta-GGA of Lebeda, Aschebrock and Kümmel), all on one structure. The junction's potential comes from a slab of 330 atoms, with about 25 Å or more of each crystal, k-points that span 57 Å or more, Fermi–Dirac occupations at 300 K and no search for lower electronic states. Each crystal's potential comes from a bulk run of its own. The plane waves fade out smoothly around 510 eV in r²SCAN, 480 eV in PBEsol and 570 eV in LAK. The conductance per area, G, is averaged over the electrons' energies at 300 K, with the atoms at rest, and is summed over 1,181 inequivalent k-points in r²SCAN, which the program refined. With G₁ and G₂ the perfect crystals' ballistic conductances, the specific resistance is 1/G − (1/G₁ + 1/G₂)/2, a formula that takes the arriving electrons' directions to be randomised. 1 fΩ m² is 10⁻¹⁵ Ω m². In r²SCAN, PBEsol and LAK we left out the program's second self-consistent run, at 300 K and on refined k-points.", "structure_found_by": "The clean boundary is flat, ordered and at 0 K. 7,159 trials on interatomic potentials, ranked by the learned potential PET-MAD, proposed its forms, at the crystal's own composition. r²SCAN relaxed the best in a periodic bicrystal, whose boundaries are about 15 Å apart, and this is the lowest that ended soundly, or the simplest that ties with it. It was then set between two perfect crystals at r²SCAN's lattice, which were held at the offset of that bicrystal's grains, and r²SCAN relaxed the 21 Å between them again, in a slab with about 7 Å or more of each.", "tests": "On 15 ordered grain boundaries in 11 conductors, 25 Å of each crystal in the slab changed the resistance by at most 0.5%. Relaxing a region about 10 Å thicker around each of those boundaries changed its resistance by at most 2%. As a second code, SIESTA with TBtrans repeated 200 of our smaller ordered boundaries in PBEsol, on the same structures and by the same formula. Of those, 95 had a guest, and 183 were drawn at random. It gave no result on 2 more. Our DFT code's whole resistance differed from SIESTA's by a median 1.3%, and by at most 20%.", "lab_check": "We found no usable measurement of the resistance of a boundary or fault in such a compound. On elemental metals' clean boundaries this method missed its lab check, as in earlier studies, since real polycrystals resisted up to several times as much.", "doubts": ["Some of these results are doubtful; see the notes after them."], "results": {"r²SCAN": {"specific_resistance_fOhm_m2": 67.4, "conductance_per_fOhm_m2": 0.009841, "perfect_crystal's_ballistic_conductance_per_fOhm_m2": 0.0293, "percent_of_channels_reflected": 66.4, "program's_estimate_of_the_k_sum's_error_in_the_conductance_percent": 1.0}, "PBEsol": {"specific_resistance_fOhm_m2": 56.4, "conductance_per_fOhm_m2": 0.01219, "perfect_crystal's_ballistic_conductance_per_fOhm_m2": 0.039, "percent_of_channels_reflected": 68.8, "program's_estimate_of_the_k_sum's_error_in_the_conductance_percent": 1.0}, "LAK": {"specific_resistance_fOhm_m2": 85.0, "conductance_per_fOhm_m2": 0.007862, "perfect_crystal's_ballistic_conductance_per_fOhm_m2": 0.0237, "percent_of_channels_reflected": 66.8, "program's_estimate_of_the_k_sum's_error_in_the_conductance_percent": 1.0}, "PBEsol+SOC": {"no_result": "It ran out of memory."}}, "range_across_methods_as_percent_of_their_mean": 41.0, "resistivity_that_one_such_boundary_across_a_line_every_10_nm_would_add_uOhm_cm": {"r²SCAN": 674, "PBEsol": 564, "LAK": 850}, "copper_calculated_likewise": {"boundary": "Σ5 (210)[001] symmetric tilt boundary", "specific_resistance_fOhm_m2": {"r²SCAN": 0.142, "PBEsol": 0.14, "LAK": 0.146}, "this_boundary's_over_that": {"r²SCAN": 470, "PBEsol": 400, "LAK": 580}}, "the_boundary": {"about": "In r²SCAN, for the clean boundary in the periodic bicrystal. A bond joins unlike atoms within 2.78 Å. An atom is disturbed if its neighbours lie, as a root mean square, over a tenth of the shortest bond from their places in either grain.", "lattice_constants_A": [2.937, 2.937, 2.885], "energy_J_m2": 2.479, "excess_volume_A3_per_A2": 0.5, "repeat's_area_A2": 50.4, "the_boundary's_plane_is": "no mirror or glide plane", "disturbed_atoms_per_nm2": 49.6, "net_bonds_missing_per_nm2": 19.8, "shortest_distances_A": {"bicrystal": {"N–N": 2.6, "N–Ta": 2.03, "Ta–Ta": 2.7}, "bulk": {"N–N": 2.88, "N–Ta": 2.23, "Ta–Ta": 2.88}}}, "its_electrons": {"method": "r²SCAN", "percent_reflected_at_0.15_eV_below_the_Fermi_level_at_it_and_0.15_eV_above": [61, 65, 74], "least_and_most_Bader_charge_e": {"between_the_crystals": {"Ta": [0.83, 2.19], "N": [-1.7, -1.6]}, "in_the_lower_crystal": {"N": -1.66, "Ta": 1.66}}}, "structure": {"repeat_in_the_plane_A": [[2.9365, 0.0, 0.0], [1.4683, 17.1706, 0.0]], "lower_crystal": {"fills_the_heights_below_A": 4.228, "vectors_A": [[-2.9365, 0.0, 0.0], [-1.4683, -17.1706, 0.0], [-1.4683, -3.8218, 0.4273]], "atoms_A": [["Ta", 2.937, 4.125, 7.397], ["N", 2.937, 4.411, 9.604]]}, "atoms_between_A": [["Ta", 2.937, 13.698, 4.395], ["N", 2.937, 15.933, 4.466], ["Ta", 1.468, 9.87, 4.838], ["N", 1.468, 12.097, 4.901], ["Ta", 2.937, 6.067, 5.277], ["N", 2.937, 8.277, 5.352], ["Ta", 1.468, 2.261, 5.688], ["N", 1.468, 4.478, 5.777], ["Ta", 1.468, 15.59, 6.086], ["N", 2.937, 0.661, 6.168], ["Ta", 2.937, 11.743, 6.531], ["N", 2.937, 13.985, 6.577], ["Ta", 1.468, 7.935, 7.008], ["N", 1.468, 10.148, 7.055], ["Ta", 2.937, 4.146, 7.429], ["N", 2.937, 6.352, 7.524], ["Ta", 1.468, 0.324, 7.789], ["N", 1.468, 2.552, 7.903], ["Ta", 1.468, 13.635, 8.196], ["N", 1.468, 15.888, 8.253], ["N", 2.937, 12.038, 8.711], ["Ta", 2.937, 9.803, 8.71], ["Ta", 1.468, 6.022, 9.192], ["N", 1.468, 8.225, 9.263], ["Ta", 2.937, 2.202, 9.541], ["N", 2.937, 4.423, 9.673], ["Ta", 2.937, 15.537, 9.855], ["N", 1.468, 0.607, 9.969], ["Ta", 1.468, 11.708, 10.342], ["N", 1.468, 13.955, 10.354], ["N", 2.937, 10.122, 10.947], ["Ta", 2.937, 7.916, 10.953], ["Ta", 1.468, 4.056, 11.327], ["N", 1.468, 6.308, 11.442], ["Ta", 2.937, 0.197, 11.578], ["N", 2.937, 2.442, 11.77], ["N", 2.937, 15.832, 11.937], ["Ta", 2.937, 13.604, 11.967], ["N", 1.468, 12.156, 12.363], ["Ta", 1.468, 9.938, 12.665], ["Ta", 2.937, 5.933, 13.099], ["N", 2.937, 8.265, 13.241], ["Ta", 1.468, 1.993, 13.43], ["N", 1.468, 4.286, 13.535], ["N", 2.937, 0.428, 13.688], ["Ta", 2.937, 16.031, 13.949], ["Ta", 1.468, 12.889, 14.359], ["N", 1.468, 10.765, 14.547], ["Ta", 1.468, 7.794, 14.902], ["N", 2.937, 14.352, 15.092], ["Ta", 2.937, 3.805, 15.152], ["N", 2.937, 6.255, 15.238], ["Ta", 2.937, 10.983, 16.044], ["N", 2.937, 8.829, 16.134], ["Ta", 1.468, 14.893, 16.472], ["N", 1.468, 12.606, 16.593], ["Ta", 1.468, 1.624, 16.799], ["N", 2.937, 16.579, 16.905], ["Ta", 2.937, 5.444, 17.28], ["N", 2.937, 3.238, 17.337], ["Ta", 1.468, 9.088, 17.717], ["N", 1.468, 6.927, 17.94], ["Ta", 2.937, 12.965, 18.168], ["N", 2.937, 10.724, 18.244], ["Ta", 1.468, 16.866, 18.516], ["N", 1.468, 14.612, 18.651], ["Ta", 1.468, 3.511, 18.972], ["N", 1.468, 1.298, 19.021], ["Ta", 2.937, 7.271, 19.47], ["N", 2.937, 5.062, 19.534], ["Ta", 1.468, 11.081, 19.861], ["N", 1.468, 8.875, 19.959], ["Ta", 2.937, 14.951, 20.266], ["N", 2.937, 12.703, 20.362], ["Ta", 2.937, 1.601, 20.685], ["N", 1.468, 16.553, 20.757], ["Ta", 1.468, 5.395, 21.163], ["N", 1.468, 3.176, 21.203], ["Ta", 2.937, 9.221, 21.583], ["N", 2.937, 6.998, 21.666], ["Ta", 1.468, 13.051, 21.986], ["N", 1.468, 10.823, 22.075], ["Ta", 2.937, 16.879, 22.403], ["N", 2.937, 14.653, 22.483], ["Ta", 2.937, 3.514, 22.85], ["N", 2.937, 1.298, 22.909], ["Ta", 1.468, 7.34, 23.288], ["N", 1.468, 5.112, 23.359], ["Ta", 2.937, 11.167, 23.705], ["N", 2.937, 8.94, 23.785], ["Ta", 1.468, 14.99, 24.124], ["N", 1.468, 12.764, 24.201], ["Ta", 1.468, 1.634, 24.556], ["N", 2.937, 16.583, 24.62]], "upper_crystal": {"fills_the_heights_above_A": 24.809, "vectors_A": [[2.9365, 0.0, 0.0], [1.4683, 17.1706, 0.0], [1.4683, 3.8218, 0.4273]], "atoms_A": [["Ta", 1.468, 13.045, 21.996], ["N", 1.468, 12.759, 24.204]]}}, "notes_on_the_results": {"doubts": ["Few or none of the search's random starts led straight to this form, so a lower one may well exist.", "In r²SCAN, PBEsol and LAK: a crystal has few channels. "]}, "run_times": ["r²SCAN relaxation between two leads, in our DFT code (158 atoms): 793 s on 32 vCPUs (AMD EPYC 9755).", "r²SCAN transmission in our DFT code (330 atoms): 1,366 s on one H100.", "PBEsol transmission in our DFT code (330 atoms): 1,034 s on one H100.", "LAK transmission in our DFT code (330 atoms): 1,395 s on one H100.", "transmission in our DFT code, with no result as it ran out of memory, 2 runs: 5 to 9 s each on one H100.", "PBEsol+SOC transmission in our DFT code, in which at least one calculation stopped for want of memory, 2 runs: 3 to 6 s each on 32 vCPUs (AMD EPYC, Intel Xeon)."]}